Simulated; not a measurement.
{"formula": "GeNb2O6", "space_group": "R3", "property": "band gap under pressure", "method": {"name": "r²SCAN, from cells of slightly less and more volume with the shape and atoms relaxed, at 0 K", "program": "dft", "known_error": "In our tests of r²SCAN on nine mostly stiff crystals without moments, the gap's dE/d ln V was on average 1.0 eV from the measured one and its dE/dP 7 meV per GPa, though a soft crystal's error per GPa can be many times that."}, "notes": ["The remaining notes are on the crystal's structure and ground state.", "The gap in r²SCAN is typically 20 to 30% too narrow, by our tests."], "caution": "The crystal's structure or ground state is in some doubt; see the notes after the results.", "values": {"gap_slope_with_pressure_meV_per_GPa": -46.7, "gap_slope_with_log_volume_eV": 2.89, "least_direct_gap_slope_with_log_volume_eV": 2.68, "hydrostatic_bulk_modulus_GPa": 61.9}, "structure": {"cell": {"a": 10.488, "c": 11.602}, "sites": [["Ge", "3a", 0, 0, 0], ["Ge", "3a", 0, 0, 0.2357], ["Ge", "3a", 0, 0, 0.5684], ["Nb", "9b", 0.0031, 0.657, 0.8131], ["Nb", "9b", 0.017, 0.3392, 0.1092], ["O", "9b", 0.0214, 0.5107, 0.428], ["O", "9b", 0.0514, 0.6772, 0.9641], ["O", "9b", 0.0508, 0.3797, 0.9576], ["O", "9b", 0.0836, 0.1675, 0.113], ["O", "9b", 0.1814, 0.3651, 0.4883], ["O", "9b", 0.194, 0.0979, 0.4863]], "relaxed_in": "r²SCAN", "starting_structure": "a guess, made by putting other elements into another crystal's structure, and relaxing or resizing it with learned potentials"}, "ground_state": {"method": "r²SCAN", "program": "dft", "energy_above_hull_meV_per_atom": 72, "band_gap_eV": 2.28, "magnetic_order": "none"}, "notes_on_the_results": {"notes": ["With 2% less and more volume (steps of 0.02 in ln V), and the shape and atoms relaxed, the pressure changes by +1.28 and −1.20 GPa, which is a bulk modulus of 61.9 GPa. Each 1% of volume changes a by 0.24% and c by 0.51%.", "The r²SCAN gap changes by −57 meV when squeezed and by +58 meV when stretched, so dE/d ln V is 2.89 eV and dE/dP is −46.7 meV per GPa.", "The least direct gap changes by −53 meV when squeezed and by +54 meV when stretched, so its dE/d ln V is 2.68 eV and its dE/dP is −43.3 meV per GPa.", "The remaining notes are on the crystal's structure and ground state.", "Another structure of this formula, one built by analogy with a form of SnNb₂O₆, in space group Cc, lies 55 meV per atom below the crystal."]}, "run_times": {"this_property": ["r²SCAN relaxation in a fixed cell, 5 runs (27 atoms, 112 k-points): from 29 s (4 steps) to 63 s (7 steps) on 16 vCPUs (AMD EPYC), summing to 3.2 min.", "r²SCAN single point with band energies, 3 runs (27 atoms, 32 k-points, bands at 30 k-points): 11 to 15 s each on 16 vCPUs (AMD EPYC), summing to 40 s.", "Together these used 61 vCPU-minutes."]}}